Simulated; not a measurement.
{"formula": "Cu3Ag2Al2", "space_group": "C2/m", "property": "relaxed structure and formation energy", "method": {"name": "r²SCAN", "program": "dft", "known_error": "On alloys and other crystals with few anions or none in our tests, it missed measured formation enthalpies by 0.05 eV per atom and volumes by 1.5% on average. Its competing phases and elements may have used any of our builds. Put on one zero, their energies agreed within 0.13 meV per atom in nine of ten, but about one magnetic run in fifty ended in another state."}, "notes": ["The hull is built from a list of measured and predicted phases of these elements, in the same method. Most of those were relaxed by a learned potential and then loosely by DFT, which in a few left the potential's cell as it was.", "In our tests the cohesive energies of 22 transition metals missed by 0.4 eV per atom on average, and a compound carries its elements' errors in proportion.", "The states at the Fermi level are averaged over about 0.1 eV.", "A label such as Cu1 counts that element's sites, in the structure's order.", "The formation energy is relative to fcc Cu, fcc Ag and fcc Al.", "Our list of phases has no other structure of this formula, so none was compared."], "caution": "Some of these results are doubtful; see the notes after them.", "values": {"formation_energy_eV_per_atom": -0.102, "energy_above_hull_meV_per_atom": 69, "cohesive_energy_eV_per_atom": 3.62, "band_gap_eV": 0.0, "states_at_fermi_level_per_eV_per_atom": 0.25, "unenhanced_sommerfeld_coefficient_mJ_per_K2_per_mol_of_atoms": 0.59, "density_g_per_cm3": 7.83, "volume_Å3_per_atom": 13.95, "magnetic_order": "none", "dimensions_of_bonding": 3, "is_polar": false, "nearest_neighbours_Å": {"Cu–Cu": 2.45, "Cu–Al": 2.54, "Cu–Ag": 2.68}, "neighbours": {"Cu1": "4 Cu at 2.49 Å, 4 Al at 2.54 Å and 2 Ag at 3.09 Å [4 more Cu at 2.96 to 2.97 Å]", "Cu2": "4 Cu (2 at 2.45 and 2 at 2.49 Å), 4 Al (2 at 2.54, 1 at 2.74 and 1 at 2.99 Å) and 2 Ag at 2.68 Å [3 more Cu at 2.96 to 2.97 Å]", "Ag": "3 Cu (2 at 2.68 and 1 at 3.09 Å), 5 Al (2 at 2.76, 2 at 2.83 and 1 at 2.85 Å) and 5 Ag (1 at 2.82, 2 at 2.87 and 2 at 2.97 Å)", "Al": "6 Cu (4 at 2.54, 1 at 2.74 and 1 at 2.99 Å), 5 Ag (2 at 2.76, 2 at 2.83 and 1 at 2.85 Å) and 2 Al at 2.97 Å"}, "lowest_mixture_of_other_formulas": [{"formula": "Cu9Al4", "space_group": "P-43m", "share_of_atoms": 0.557, "formation_energy_eV_per_atom": -0.23, "structure_is_from": "the Materials Project"}, {"formula": "Ag4Al", "space_group": "P2_13", "share_of_atoms": 0.357, "formation_energy_eV_per_atom": -0.062, "structure_is_by_analogy": true}, {"formula": "CuAl", "space_group": "C2/m", "share_of_atoms": 0.086, "formation_energy_eV_per_atom": -0.238, "structure_is_from": "the Materials Project"}], "energy_above_that_mixture_meV_per_atom": 69}, "structure": {"cell": {"a": 9.316, "b": 2.971, "c": 7.073, "beta": 94}, "sites": [["Cu", "2a", 0, 0, 0], ["Cu", "4i", 0.2992, 0, 0.8824], ["Ag", "4i", 0.1316, 0, 0.4128], ["Al", "4i", 0.4044, 0, 0.2534]], "relaxed_in": "r²SCAN", "before_relaxation": {"source": "a calculated one from the Alexandria database", "space_group": "C2/m", "cell": {"a": 8.894, "b": 3.728, "c": 6.137, "beta": 95.71}, "sites": [["Cu", "2a", 0, 0, 0], ["Cu", "4i", 0.2825, 0, 0.8749], ["Ag", "4i", 0.1402, 0, 0.4159], ["Al", "4i", 0.4243, 0, 0.2599]]}}, "notes_on_the_results": {"notes": ["DFT reaches this structure both by itself and after a learned potential has taken the relaxation's first steps. No distortion of lower symmetry was looked for, except any that an order of spins or orbitals brings, so the crystal may be unstable against one.", "The crystal's relaxation moved far from the starting structure.", "No lower state came from starting with parallel spins."]}, "run_times": {"relaxation_and_ground_state": ["The learned potential PET-MAD, first guess at the structure, which DFT may not use (7 atoms): 12 s on 4 vCPUs (AMD EPYC).", "r²SCAN single point, 5 runs (7 atoms): from 11 s (96 k-points, spin-polarised) to 19 s (400 k-points, spin-polarised, light settings) on 4 vCPUs (AMD EPYC), summing to 67 s.", "r²SCAN single point (7 atoms, 960 k-points): 10 s on 16 vCPUs (AMD EPYC).", "r²SCAN relaxation, 3 runs (7 atoms): from 13 s (384 k-points, 7 steps) to 14 s (384 k-points, 8 steps) on 16 vCPUs (AMD EPYC), summing to 40 s.", "r²SCAN relaxation, 2 runs (7 atoms): 11 s (144 k-points, 4 steps) and 13 s (162 k-points, 9 steps) on 4 vCPUs (AMD EPYC).", "r²SCAN single point with band energies (7 atoms, 432 k-points, bands at 571 k-points): 9 s on 16 vCPUs (AMD EPYC).", "Together these used 23 vCPU-minutes."]}}